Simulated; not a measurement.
{"formula": "Fr2NaNpCl6", "space_group": "Fm-3m", "property": "effective masses", "method": {"name": "r²SCAN+rVV10 without spin–orbit coupling or phonons, as the bare bands' conductivity masses, averaged over each edge's carriers at 300 K", "program": "Our DFT code and BoltzTraP2 26.3.1"}, "notes": ["The distance to the next band is the least at one k-point, among the states within 0.1 eV of the edge.", "The masses are averaged over magnetic domains.", "A density-of-states mass is that of one band with both spins which would hold as many carriers.", "Spin–orbit coupling splits a degenerate valence top, and in our tests on nine cubic crystals made the holes' density-of-states mass 1.8 times lighter.", "The moments are held in their order, which a real crystal may have lost at 300 K. Another order, even of nearly the same energy, can halve or double a heavy mass.", "Values are capped at 50 mₑ. A heavier mass is only rough, and the interpolation's noise can make it far too light.", "In reality an actinide's 5f bands are much changed by spin–orbit coupling and by correlation, which are left out, so the figures for any edge that is made of them are only a rough guide.", "The remaining notes are on the crystal's structure and ground state.", "Nearly all the compounds of Fr from which the hull is built are copies of like elements' compounds, so a missing competing phase is likelier than usual.", "A partly filled 5f shell has several states in r²SCAN, and a calculation can end in one that is up to 0.1 eV per atom above the lowest, with another gap and another ranking of the magnetic orders.", "The ground state's moments on neptunium are the spins alone, without the orbital moments that spin–orbit coupling brings. The real moments on neptunium, and their order, may be quite different, or they may vanish.", "r²SCAN puts the filled 5f levels of neptunium too high and the empty ones too low, so the real gap may be much wider than r²SCAN's, as it was by 1.5 to 2 eV in our tests of three dioxides.", "With spin–orbit coupling a gap in r²SCAN+rVV10 is usually too narrow, so it needn't be nearer the real one than the gap without.", "r²SCAN+rVV10 can choose the wrong magnetic order, or give one to a crystal that really has none."], "caution": "Some of these results are doubtful; see the notes after them.", "structure": {"cell": {"a": 10.87}, "sites": [["Fr", "8c", 0.25, 0.25, 0.25], ["Na", "4a", 0, 0, 0], ["Np", "4b", 0.5, 0.5, 0.5], ["Cl", "24e", 0.2495, 0, 0]], "relaxed_in": "r²SCAN+rVV10", "starting_structure": "a guess, made by putting other elements into another crystal's structure, with its cell estimated from like compounds, by learned potentials and a fit to DFT's volumes"}, "values": {"electron_mass_mₑ": "over 50", "electron_density_of_states_mass_mₑ": 23, "effective_density_of_conduction_states_at_300_K_per_cm3": 2.7e+21, "conduction_bottom_at": "L", "distance_to_the_next_conduction_band_of_its_spin_eV": 0.0, "distance_to_the_conduction_bottom_of_the_other_spin_eV": 0.82, "hole_mass_mₑ": 17, "hole_density_of_states_mass_mₑ": 16, "effective_density_of_valence_states_at_300_K_per_cm3": 1.6e+21, "valence_top_at": "L", "distance_to_the_next_valence_band_of_its_spin_eV": 0.0, "distance_to_the_valence_top_of_the_other_spin_eV": 2.89}, "ground_state": {"method": "r²SCAN+rVV10", "program": "our DFT code", "energy_above_hull_meV_per_atom": 0, "magnetic_order": "ferromagnetic", "kind_of_order_is_decided_in_this_method": false}, "repeats": [{"of": "a calculation of effective masses", "report": ["Carrier masses, on the structure that our DFT code relaxed, by BoltzTraP2 on VASP's bands in r²SCAN+rVV10 without spin–orbit coupling, whose gap is 0.45 eV. They are averaged over the carriers in all of a band edge's valleys at 300 K, with one relaxation time, and over magnetic domains. The figures below are only a guide, and don't count as a repeat, whether they agree or not.", "Electrons, whose edge lies at L: 30.0 mₑ in all directions. Their density-of-states mass, that of one band with both spins which would hold as many carriers as all their valleys do, is 13.6 mₑ. At the edge's own wavevector, the next band of its spin lies 0.09 eV higher. Among the states within 0.1 eV of the edge, that vertical distance falls to zero. The other spin's edge lies about 1.03 eV higher.", "Holes, whose edge lies at Γ: 49.4 mₑ in all directions. Their band comes within 0.02 eV of that edge at L, where the gap counts as direct. Their density-of-states mass, that of one band with both spins which would hold as many carriers as all their valleys do, is 15.3 mₑ. At the edge's own wavevector, the next band of its spin lies 0.14 eV lower. Among the states within 0.1 eV of the edge, that vertical distance falls to about 0.04 eV. The other spin's edge lies about 4.07 eV lower.", "Each run chooses its own uniform k-mesh, which here has 243 points, so part of any difference from another run may be the mesh's.", "In reality an actinide's 5f bands are much changed by spin–orbit coupling and by correlation, which are left out, so the figures for any edge that is made of them are only a rough guide.", "VASP's mean masses are 30.0 mₑ for electrons and 49.4 for holes. These masses aren't settled, since they fail this tool's usual checks: the electrons' interpolated slopes are too far from the calculated ones."], "run_times": {"this_calculation": ["BoltzTraP2, band interpolation and Boltzmann transport (10 atoms, 5 bands, 31 irreducible k-points): 4 s on 4 vCPUs (Intel Xeon)."]}}], "notes_on_the_results": {"notes": ["Electrons, whose edge lies at L: 94 mₑ in all directions. Their density-of-states mass, that of one band with both spins which would hold as many carriers as all their valleys do, is 22.9 mₑ. Two bands of one spin meet at the edge, to within 5 meV. The other spin's edge lies about 0.82 eV higher.", "Two bands of one spin meet at the valence top, to within 5 meV.", "HSE06 puts the valence top at Γ, so the holes' masses may differ from these.", "The gap of these bands, 1.91 eV, is well under HSE06's, 3.75, so their edges may be other states than the real ones, or have other shapes.", "The remaining notes are on the crystal's structure and ground state.", "The magnetic order is undecided, since the lowest states are too close to rank with confidence.", "A distortion to a lower symmetry strains the crystal by up to 0.8% and shifts atoms by up to 0.02 Å, which is averaged out in the structure that is given."], "on_the_method": {"known_error": "We have no test on magnets or on bands as narrow as its electrons' and holes', whose masses depend strongly on the functional, and whose real carriers often hop as small polarons."}}, "run_times": {"this_property": ["Our DFT code, r²SCAN+rVV10 single point with band energies, 4 runs (10 atoms, 5×5×5 k-mesh, spin-polarised): from 39 s (bands at 31 k-points) to 92 s (bands at 320 k-points) on 16 vCPUs (Intel Xeon), summing to 4.8 min.", "BoltzTraP2, band interpolation and Boltzmann transport (10 atoms, 7 bands, 37 irreducible k-points): 4 s on 4 vCPUs (Intel Xeon).", "Together these used 78 vCPU-minutes."]}}